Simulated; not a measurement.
{"formula": "NdPSe4", "space_group": "P-1", "property": "band gap", "method": {"name": "HSE06, without phonons or spin–orbit coupling", "program": "our DFT code", "known_error": "In our tests on six semiconductors with 4f electrons in the core, HSE06's gap was narrower than the measured one, mostly an edge of absorption, by 0.35 eV on average and by up to 0.6."}, "notes": ["HSE06's band edges were sought on its k-mesh, at points where the ground state's bands lie at or near their edges, and where its own levels pointed to a narrower gap. So a place that symmetry doesn't fix is usually taken from those bands, and is only rough.", "Real 4f levels can lie within the gap, and absorb light below it.", "Coordinates of k are in the reciprocal axes of the conventional cell.", "The remaining notes are on the crystal's structure and ground state.", "Nd is calculated as trivalent, with its 4f electrons held in the core, so their moment and levels are left out. Its PAW file is pslibrary's, regenerated with an added f projector that was set by agreement with VASP."], "caution": "The crystal's structure or ground state is in some doubt; see the notes after the results.", "structure": {"cell": {"a": 6.77, "b": 6.847, "c": 7.293, "alpha": 87.55, "beta": 86.97, "gamma": 86.23}, "sites": [["Nd", "2i", 0.2092, 0.2245, 0.0638], ["P", "2i", 0.2997, 0.7563, 0.7884], ["Se", "2i", 0.0954, 0.0162, 0.7325], ["Se", "2i", 0.1091, 0.5113, 0.7465], ["Se", "2i", 0.3658, 0.7604, 0.0856], ["Se", "2i", 0.4371, 0.2553, 0.392]], "relaxed_in": "r²SCAN+rVV10", "starting_structure": "a calculated one from the Open Quantum Materials Database"}, "values": {"band_gap_eV": 2.02, "gap_type": "indirect, but nearly direct", "valence_top_at": "zone-boundary point k = (0, 0, 0.5)", "conduction_bottom_at": "near k = (0.07, 0.01, 0.29)", "least_direct_gap_eV": 2.05, "least_direct_gap_at": "near k = (0.11, 0, 0.42)"}, "ground_state": {"method": "r²SCAN+rVV10", "program": "our DFT code", "energy_above_hull_meV_per_atom": 26, "band_gap_eV": 1.49, "magnetic_order_without_4f_moments": "none"}, "notes_on_the_results": {"notes": ["At their nearest, the two edges' k-points lie 0.20 Å⁻¹ apart.", "The remaining notes are on the crystal's structure and ground state.", "The crystal lies 26 meV per atom above another structure of this formula, one built by analogy with a form of NdPS₄, in space group I4_1/acd."]}, "run_times": {"this_property": ["Our DFT code, HSE06 single point with band energies (12 atoms, 48 k-points, bands at 8 k-points): 5.3 min on 32 vCPUs (Intel Xeon)."]}}